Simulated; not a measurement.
{"formula": "Zr(HPO3)2", "space_group": "P-3", "property": "relaxed structure and formation energy", "method": {"name": "r²SCAN+rVV10", "program": "dft", "known_error": "On layered crystals in our tests, it missed measured formation enthalpies by 0.08 eV per atom and volumes by 1.9% on average. Its competing phases and elements may have used any of our builds. Put on one zero, their energies agreed within 0.13 meV per atom in nine of ten, but about one magnetic run in fifty ended in another state."}, "notes": ["The hull is built from a list of measured and predicted phases of these elements, in the same method. Most of those were relaxed by a learned potential and then loosely by DFT, which in a few left the potential's cell as it was.", "In our tests the cohesive energies of 22 transition metals missed by 0.4 eV per atom on average, and a compound carries its elements' errors in proportion.", "The gap in r²SCAN+rVV10 is typically 20 to 30% too narrow, by our tests."], "values": {"formation_energy_eV_per_atom": -2.333, "energy_above_hull_meV_per_atom": 0, "cohesive_energy_eV_per_atom": 5.5, "band_gap_eV": 5.02, "gap_is_direct": true, "least_direct_gap_eV": 5.02, "density_g_per_cm3": 3.08, "volume_Å3_per_atom": 12.3, "magnetic_order": "none", "dimensions_of_bonding": 2, "is_polar": false, "nearest_neighbours_Å": {"H–P": 1.39, "P–O": 1.52, "Zr–O": 2.07}, "neighbours": {"Zr": "6 O at 2.07 Å [ZrO₆ octahedron]", "H": "1 P at 1.39 Å", "P": "1 H at 1.39 Å and 3 O at 1.52 Å", "O": "1 P at 1.52 Å and 1 Zr at 2.07 Å (P–O–Zr 158°)"}, "lowest_mixture_of_other_formulas": [{"formula": "ZrP2O7", "space_group": "P2_1/c", "share_of_atoms": 0.545, "formation_energy_eV_per_atom": -2.881, "structure_is_by_analogy": true}, {"formula": "Zr2O(PO4)2", "space_group": "Cmce", "share_of_atoms": 0.236, "formation_energy_eV_per_atom": -3.123, "structure_is_from": "the Materials Project"}, {"formula": "PH3", "space_group": "Pnma", "share_of_atoms": 0.145, "formation_energy_eV_per_atom": -0.027, "structure_is_from": "our own calculations"}, {"formula": "H2", "space_group": "I4/mmm", "share_of_atoms": 0.073, "formation_energy_eV_per_atom": -0.004, "structure_is_from": "the Materials Project"}], "energy_above_that_mixture_meV_per_atom": -19}, "measured": ["Measured at an unlisted temperature, in space group P-3m1: a = 5.418 Å and c = 5.579 Å (Alberti et al., Journal of Solid State Chemistry 63, 455, 1986; COD 1529538). The relaxed volume is 4.6% smaller. The relaxed crystal is less symmetric than the measured one: its cell's shape differs by strains of up to 3.7%, and its atoms are displaced by up to 0.19 Å.", "Measured on ZrP2H2O6 (P-3m1): volume 12.89 Å³/atom (diffraction)."], "structure": {"cell": {"a": 5.433, "c": 5.295}, "sites": [["Zr", "1a", 0, 0, 0], ["H", "2d", "1/3", "2/3", 0.4294], ["P", "2d", "1/3", "2/3", 0.6927], ["O", "6g", 0.1452, 0.3597, 0.7771]], "relaxed_in": "r²SCAN+rVV10", "before_relaxation": {"source": "a calculated one from the Materials Project", "space_group": "P-3", "cell": {"a": 5.517, "c": 5.624}, "sites": [["Zr", "1a", 0, 0, 0], ["H", "2d", "1/3", "2/3", 0.4586], ["P", "2d", "1/3", "2/3", 0.7083], ["O", "6g", 0.1631, 0.3599, 0.7868]]}}, "notes_on_the_results": {"notes": ["DFT reaches this structure both by itself and after a learned potential has taken the relaxation's first steps. No distortion of lower symmetry was looked for, except any that an order of spins or orbitals brings, so the crystal may be unstable against one.", "Through its 6 O, Zr shares corners with 6 P. Through its 1 H and 3 O, P shares corners with 3 Zr.", "The strongest bonds, judged by their lengths, form layers, and the shortest contact between those is H–O at 2.76 Å. Between atoms other than H it is O–O at 3.39 Å.", "The formation energy is relative to ω-Zr (lower in r²SCAN+rVV10 than its usual form), H₂ molecules, black P (measured enthalpies usually start from red P or else from white P, which lies higher) and O₂ molecules.", "Another structure of this formula, a measured one (COD 1529538) in space group P-3m1, is level with the crystal, and has nearly the same volume.", "No moments survive from a start with parallel spins.", "The band gap is direct, at Γ."]}, "run_times": {"relaxation_and_ground_state": ["The learned potential PET-MAD, first guess at the structure, which DFT may not use (11 atoms): 12 s on 4 vCPUs (AMD EPYC).", "r²SCAN+rVV10 single point, 2 runs (11 atoms, spin-polarised): 8 s (4×4×4 k-mesh) and 9 s (72 k-points) on 4 vCPUs (AMD EPYC).", "r²SCAN+rVV10 relaxation, 3 runs (11 atoms): from 8 s (81 k-points, 2 steps) to 18 s (72 k-points, 11 steps) on 4 vCPUs (AMD EPYC), summing to 39 s.", "r²SCAN+rVV10 relaxation (11 atoms, 324 k-points, 2 steps): 8 s on 16 vCPUs (AMD EPYC).", "r²SCAN+rVV10 single point with band energies (11 atoms, 81 k-points, bands at 90 k-points): 5 s on 16 vCPUs (AMD EPYC).", "r²SCAN+rVV10 single point with band energies (11 atoms, 81 k-points, bands at 13 k-points): 7 s on 4 vCPUs (AMD EPYC).", "Together these used 8.5 vCPU-minutes."]}}